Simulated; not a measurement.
{"material": "amorphous SiO₂/largely crystalline HfO₂ with an oxide layer of 75% W and 25% Nb", "family": "dipole layers between amorphous silica and largely crystalline hafnia", "design": {"dopant": "W", "codopant": "Nb", "share": 25}, "added_cations_1e14_per_cm2": {"Nb": 1.81, "W": 5.44}, "method": "Learned potentials made this structure. NEP89 quenched the two films, and PET-MAD relaxed them, and then, with every mass set to 25 u, melted the middle of the stack at 5000 K, held it at 3200 K for 4.5 ps, cooled it to 1400 K in 9 ps and then to 100 K, and relaxed it. r²SCAN at 500 eV (PAW, Γ point, dipole correction) then relaxed it for up to 12 steps, towards 0.12 eV/Å. Atoms tagged 0 stayed where the potentials put them, and those tagged 2 moved as one body. The undoped stacks' and crystalline oxides' values were calculated beforehand in the DFT code, with the same PAW files. A threshold shift is the vacuum step of a blank, which is the same stack with a layer of HfO₂, less this stack's.", "check_against_measurements": "This method missed its check: for six elements, differences between mean shifts were 0.32 V off, where 0.25 was allowed and predicting no change gives 0.44. That supports a large change's direction, and not its size. The other quantities are unchecked. No measured shift was compared for Nb. No measured shift was compared for W.", "limits": "There is no silicon channel, gate metal or fixed charge, and the layer was put at the interface by hand. The potentials have no explicit long-range electrostatics. PET-MAD's energies favour large dipoles more than r²SCAN's do, so it probably exaggerates differences between layers. The slab's free faces can set its gap. The melt's height is fixed by an assumed volume for each oxide, which the added thickness mostly repeats.", "note": "This is one small glass. Its step scatters from glass to glass by 0.6 to 1.2 V, depending on the layer, so only the mean of many is a prediction. A state's shares are as the DFT code divides it among the atoms, and another division would give other shares.", "zero_of_the_shifts": "The blank only adds HfO₂ to HfO₂, which should shift nothing, yet its vacuum step lies 0.26 ± 0.05 V from that of the stack with no layer, for an unknown cause. So the zero of these shifts is unsure by about that much, and those from the blank were mostly more negative than the measured ones. This layer's mean shift is negative from the blank and positive from the stack with no layer, so the calculation doesn't show which way it moves a threshold.", "threshold_shift_of_all_cells_V": {"mean": -0.154, "standard_error": 0.077, "cells": 127, "mean_from_the_stack_with_no_layer": 0.11}, "left_out_of_the_mean_because": "the gap was under 0.2 eV", "r2SCAN": {"vacuum_step_hafnia_less_silica_eV": -3.552, "slab_gap_eV": 0.031, "highest_filled_state_shares": {"Si": 0.05, "O": 0.93, "Hf": 0.0, "W": 0.01, "Nb": 0.0}, "lowest_empty_state_shares": {"Si": 0.0, "O": 0.41, "Hf": 0.05, "W": 0.54, "Nb": 0.0}, "threshold_shift_V": 1.936, "largest_force_left_eV_per_angstrom": 0.155, "dopants": {"Nb": {"effective_coordination_number": 3.91, "oxygen_bond_angstrom": 1.862, "share_of_its_oxygens_on_Si": 0.11, "share_of_its_oxygens_on_Hf": 0.44}, "W": {"effective_coordination_number": 4.66, "oxygen_bond_angstrom": 1.834, "share_of_its_oxygens_on_Si": 0.19, "share_of_its_oxygens_on_Hf": 0.46}}, "Si_O_Si_bridges": 44, "oxygens_on_one_Si": 8, "O_O_bonds": 0}, "structure_from_the_learned_potentials": {"cell_angstrom": [10.5, 10.5, 30.0], "elements": "Si O Si O O O O O O Si O O O O Si Si O Si O Si O O O O Si O Si Si O O Si O O Si Si Si O O O Si O Si O O O Si Si Si Si O O O O O O O O O O O Si Si O O Si O O Si O O O O Hf O O O O O O O O O O O Hf Hf Hf O Hf O O O O O Hf Hf O O Hf O Hf O O O Hf O O O O Hf Hf O O Hf O O O O Hf Hf O O Hf Hf O O Hf O O Hf O O O Hf Hf O O O Hf O Hf O Hf O O O O W O W O O O O O O O W O O O W O O O O Nb Nb O O O W W O O", "tags": "1110101011001010111000011000011000001001101011011110011011100010000111001111212221121112122211122121222212112221222121112112111221111221122122221111111111111111111111111111111", "positions_angstrom": [[5.315, 8.863, 11.63], [0.045, 0.795, 10.09], [2.515, 8.751, 11.366], [9.895, 1.526, 5.985], [4.848, 1.049, 15.646], [2.95, 8.216, 5.262], [3.839, 9.452, 12.018], [3.954, 6.67, 8.687], [8.149, 3.555, 12.676], [0.066, 0.189, 11.586], [7.539, 0.433, 5.216], [5.524, 9.154, 5.187], [2.489, 4.591, 11.668], [8.316, 4.594, 7.628], [7.62, 0.168, 11.242], [4.426, 3.384, 8.51], [3.69, 2.419, 12.443], [8.361, 4.576, 9.226], [1.914, 2.428, 10.335], [0.412, 2.685, 6.527], [1.203, 8.597, 7.174], [1.874, 0.763, 8.152], [1.94, 2.366, 6.111], [9.144, 5.919, 9.613], [0.086, 6.481, 9.99], [10.326, 4.081, 5.962], [7.068, 9.426, 5.658], [8.041, 10.284, 8.257], [0.317, 2.795, 8.156], [5.693, 7.602, 12.575], [1.12, 1.384, 14.187], [9.375, 7.399, 7.208], [2.1, 6.208, 6.757], [9.219, 7.242, 5.59], [4.06, 9.236, 5.917], [2.875, 1.327, 6.962], [0.477, 1.261, 12.729], [3.12, 4.274, 8.182], [8.546, 5.795, 5.265], [7.88, 3.219, 11.106], [6.398, 9.99, 12.024], [1.636, 7.568, 5.984], [10.487, 8.045, 9.525], [5.764, 4.244, 8.157], [9.136, 3.326, 10.054], [3.1, 3.184, 11.126], [8.265, 1.59, 6.093], [4.113, 8.255, 8.945], [1.744, 5.875, 12.305], [4.362, 3.161, 10.135], [7.635, 10.057, 9.761], [0.289, 7.352, 5.058], [3.415, 0.221, 5.918], [0.313, 6.151, 11.561], [2.771, 8.754, 9.758], [9.588, 9.929, 7.921], [7.08, 4.41, 10.303], [5.31, 8.513, 10.033], [3.913, 5.804, 13.641], [7.849, 1.303, 7.672], [10.303, 8.498, 7.971], [2.657, 5.803, 8.231], [1.383, 5.888, 9.23], [7.112, 9.356, 7.29], [8.732, 4.411, 6.084], [4.313, 8.902, 7.468], [8.168, 8.371, 5.056], [1.021, 1.729, 9.18], [1.142, 9.495, 11.747], [2.517, 7.266, 12.018], [4.19, 2.051, 7.608], [7.878, 3.098, 5.591], [7.427, 6.727, 19.1], [6.665, 5.196, 14.232], [0.75, 5.666, 21.361], [9.22, 4.519, 14.741], [0.686, 4.271, 24.943], [3.542, 6.63, 18.87], [4.187, 4.272, 24.943], [0.687, 9.52, 24.944], [9.439, 1.862, 22.934], [7.11, 8.232, 20.408], [0.534, 8.704, 17.825], [7.687, 9.519, 24.943], [9.492, 5.012, 20.582], [4.371, 0.714, 17.543], [5.72, 4.619, 20.899], [4.188, 9.52, 24.943], [2.362, 6.622, 20.648], [5.938, 9.837, 23.124], [5.936, 1.864, 22.934], [9.438, 9.837, 23.123], [4.136, 5.807, 21.301], [7.71, 0.502, 21.236], [9.478, 1.271, 16.634], [2.437, 8.37, 24.514], [4.184, 7.08, 24.881], [1.054, 6.098, 18.91], [9.438, 3.12, 24.516], [7.134, 3.086, 20.474], [4.188, 5.705, 23.413], [7.69, 4.27, 24.944], [7.69, 7.078, 24.884], [4.189, 1.83, 24.89], [9.344, 1.422, 20.221], [2.437, 4.589, 23.125], [4.232, 0.546, 21.324], [6.218, 10.165, 17.594], [9.438, 4.584, 23.121], [5.938, 3.12, 24.517], [9.438, 8.369, 24.514], [5.522, 1.914, 18.729], [0.688, 7.078, 24.887], [4.189, 0.458, 23.418], [2.432, 7.116, 22.93], [4.49, 3.05, 20.996], [0.688, 1.829, 24.889], [3.738, 9.221, 17.386], [7.134, 3.434, 18.272], [1.213, 9.977, 19.361], [2.439, 1.867, 22.935], [8.463, 2.027, 15.026], [8.824, 8.548, 21.143], [2.438, 3.122, 24.518], [0.907, 0.815, 21.055], [9.707, 9.851, 19.943], [2.737, 1.892, 20.81], [5.939, 4.587, 23.125], [5.938, 7.113, 22.932], [5.93, 1.472, 20.746], [7.603, 5.565, 21.271], [4.725, 6.437, 16.085], [2.14, 3.335, 19.488], [7.689, 0.455, 23.416], [0.687, 5.707, 23.414], [9.34, 7.058, 19.995], [1.652, 4.643, 16.709], [7.688, 1.828, 24.886], [0.689, 0.457, 23.417], [6.994, 3.645, 16.325], [7.69, 5.704, 23.414], [9.441, 7.112, 22.932], [5.938, 8.37, 24.513], [2.439, 9.841, 23.126], [2.356, 7.224, 16.5], [8.262, 7.69, 17.528], [2.795, 2.03, 17.022], [4.167, 7.456, 17.44], [6.359, 8.292, 15.298], [0.43, 4.558, 15.205], [2.892, 0.608, 19.179], [1.924, 8.482, 20.405], [0.357, 1.263, 18.338], [6.009, 5.114, 18.998], [9.033, 10.29, 11.94], [6.038, 2.535, 13.87], [8.505, 10.011, 16.177], [4.187, 2.107, 14.234], [5.879, 7.717, 18.038], [3.717, 3.518, 15.012], [0.398, 0.664, 15.413], [7.505, 3.462, 14.449], [1.219, 5.584, 13.884], [1.036, 3.028, 14.425], [10.229, 6.296, 16.183], [8.348, 1.774, 18.429], [5.382, 6.539, 14.124], [1.486, 2.969, 17.789], [7.279, 1.734, 11.147], [10.089, 3.191, 20.401], [8.536, 4.898, 18.759], [0.844, 6.996, 17.377], [7.19, 8.936, 16.715], [2.67, 0.96, 14.262], [10.269, 3.184, 16.699]]}, "structure_after_r2SCAN": {"cell_angstrom": [10.5, 10.5, 30.0], "elements": "Si O Si O O O O O O Si O O O O Si Si O Si O Si O O O O Si O Si Si O O Si O O Si Si Si O O O Si O Si O O O Si Si Si Si O O O O O O O O O O O Si Si O O Si O O Si O O O O Hf O O O O O O O O O O O Hf Hf Hf O Hf O O O O O Hf Hf O O Hf O Hf O O O Hf O O O O Hf Hf O O Hf O O O O Hf Hf O O Hf Hf O O Hf O O Hf O O O Hf Hf O O O Hf O Hf O Hf O O O O W O W O O O O O O O W O O O W O O O O Nb Nb O O O W W O O", "tags": "1110101011001010111000011000011000001001101011011110011011100010000111001111212221121112122211122121222212112221222121112112111221111221122122221111111111111111111111111111111", "positions_angstrom": [[5.335, 8.908, 11.57], [0.06, 0.782, 10.108], [2.536, 8.741, 11.364], [9.895, 1.526, 5.985], [4.942, 1.14, 15.616], [2.95, 8.216, 5.262], [3.858, 9.45, 12.013], [3.954, 6.67, 8.687], [8.204, 3.612, 12.644], [0.095, 0.174, 11.599], [7.539, 0.433, 5.216], [5.524, 9.154, 5.187], [2.428, 4.604, 11.596], [8.316, 4.594, 7.628], [7.651, 0.185, 11.254], [4.426, 3.384, 8.51], [3.665, 2.493, 12.455], [8.28, 4.598, 9.214], [1.902, 2.413, 10.339], [0.412, 2.685, 6.527], [1.203, 8.597, 7.174], [1.874, 0.763, 8.152], [1.94, 2.366, 6.111], [9.101, 5.924, 9.622], [0.048, 6.488, 9.952], [10.326, 4.081, 5.962], [7.068, 9.426, 5.658], [8.041, 10.284, 8.257], [0.317, 2.795, 8.156], [5.731, 7.606, 12.449], [1.213, 1.432, 14.184], [9.375, 7.399, 7.208], [2.1, 6.208, 6.757], [9.219, 7.242, 5.59], [4.06, 9.236, 5.917], [2.875, 1.327, 6.962], [0.551, 1.23, 12.747], [3.12, 4.274, 8.182], [8.546, 5.795, 5.265], [7.867, 3.238, 11.082], [6.41, 10.015, 12.021], [1.636, 7.568, 5.984], [10.468, 8.056, 9.527], [5.764, 4.244, 8.157], [9.08, 3.326, 10.0], [3.08, 3.203, 11.092], [8.265, 1.59, 6.093], [4.109, 8.253, 8.926], [1.721, 5.898, 12.215], [4.355, 3.142, 10.138], [7.666, 10.08, 9.776], [0.289, 7.352, 5.058], [3.415, 0.221, 5.918], [0.286, 6.217, 11.543], [2.771, 8.735, 9.761], [9.588, 9.929, 7.921], [7.052, 4.451, 10.361], [5.319, 8.571, 9.982], [4.357, 5.389, 13.271], [7.849, 1.303, 7.672], [10.303, 8.498, 7.971], [2.657, 5.803, 8.231], [1.371, 5.902, 9.23], [7.112, 9.356, 7.29], [8.732, 4.411, 6.084], [4.313, 8.902, 7.468], [8.168, 8.371, 5.056], [1.014, 1.722, 9.171], [1.152, 9.457, 11.758], [2.579, 7.254, 12.041], [4.19, 2.051, 7.608], [7.878, 3.098, 5.591], [7.379, 6.858, 18.98], [6.914, 5.38, 14.334], [0.73, 5.871, 21.284], [9.352, 4.554, 14.651], [0.654, 4.481, 24.872], [3.521, 6.723, 18.708], [4.156, 4.481, 24.872], [0.655, 9.73, 24.873], [9.407, 2.072, 22.863], [7.027, 8.413, 20.213], [0.403, 9.048, 17.751], [7.656, 9.729, 24.872], [9.463, 5.194, 20.518], [4.411, 0.803, 17.467], [5.692, 4.772, 20.831], [4.157, 9.729, 24.872], [2.352, 6.749, 20.472], [5.906, 10.047, 23.053], [5.904, 2.074, 22.863], [9.407, 10.046, 23.052], [4.107, 5.97, 21.228], [7.686, 0.64, 21.181], [9.519, 1.392, 16.598], [2.405, 8.579, 24.443], [4.152, 7.289, 24.81], [0.948, 6.294, 18.796], [9.407, 3.33, 24.445], [7.123, 3.232, 20.461], [4.156, 5.914, 23.342], [7.658, 4.48, 24.873], [7.658, 7.288, 24.813], [4.157, 2.04, 24.82], [9.342, 1.615, 20.169], [2.406, 4.799, 23.054], [4.213, 0.727, 21.279], [6.208, 10.176, 17.555], [9.407, 4.794, 23.05], [5.906, 3.329, 24.446], [9.407, 8.579, 24.444], [5.555, 2.015, 18.664], [0.656, 7.288, 24.817], [4.158, 0.667, 23.347], [2.4, 7.325, 22.859], [4.479, 3.202, 20.898], [0.657, 2.039, 24.818], [3.71, 9.348, 17.354], [7.124, 3.557, 18.212], [1.199, 10.152, 19.312], [2.408, 2.077, 22.864], [8.506, 2.135, 15.018], [8.71, 8.744, 21.043], [2.406, 3.331, 24.447], [0.898, 0.989, 21.031], [9.701, 10.026, 19.948], [2.71, 2.073, 20.728], [5.907, 4.797, 23.054], [5.907, 7.322, 22.861], [5.91, 1.619, 20.666], [7.566, 5.755, 21.206], [4.433, 6.809, 15.65], [2.163, 3.556, 19.442], [7.657, 0.664, 23.345], [0.656, 5.916, 23.343], [9.286, 7.252, 19.943], [1.789, 4.685, 16.622], [7.656, 2.038, 24.815], [0.658, 0.667, 23.346], [7.034, 3.737, 16.305], [7.658, 5.914, 23.343], [9.409, 7.322, 22.861], [5.906, 8.58, 24.443], [2.407, 10.051, 23.055], [2.159, 7.413, 16.578], [8.356, 7.781, 17.459], [2.827, 2.102, 16.989], [4.076, 7.582, 17.237], [6.522, 8.433, 15.154], [0.548, 4.634, 15.154], [2.884, 0.771, 19.152], [1.944, 8.61, 20.272], [0.359, 1.441, 18.357], [5.982, 5.226, 18.936], [9.056, 10.309, 11.972], [6.08, 2.705, 13.842], [8.544, 10.144, 16.168], [4.249, 2.205, 14.199], [5.871, 7.646, 17.73], [3.765, 3.579, 15.032], [0.469, 0.776, 15.442], [7.592, 3.591, 14.397], [1.361, 5.641, 13.838], [1.125, 3.082, 14.377], [10.265, 6.356, 16.076], [8.363, 1.93, 18.393], [5.454, 6.495, 13.934], [1.548, 3.102, 17.737], [7.295, 1.75, 11.21], [10.095, 3.381, 20.371], [8.52, 5.049, 18.712], [0.592, 7.282, 17.353], [7.237, 9.024, 16.624], [2.76, 1.0, 14.297], [10.339, 3.309, 16.667]]}, "run_times": ["melt and quench of 2 cells with the learned potential PET-MAD, 64 runs (175 atoms): 2,221 to 6,387 s each on 4 vCPUs (AMD EPYC, Intel Xeon).", "r²SCAN relaxation, 128 runs (175 atoms): 112 to 1,471 s each on 16 vCPUs (AMD EPYC, Intel Xeon).", "HSE06 single point, 4 runs (175 atoms): 628 to 1,194 s each on 16 vCPUs (AMD EPYC, Intel Xeon)."]}